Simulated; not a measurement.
{"formula": "YRu2SiC", "space_group": "Cmcm", "property": "plasma frequency and Fermi velocity", "method": {"name": "r²SCAN", "program": "The DFT code and BoltzTraP2 26.3.1", "known_error": "In our tests on 28 metals, its plasma frequencies missed the measured ones by 13% in the median and were mostly too high, most of all in the magnets Fe and FeSn, at 1.7 and 2.6 times the measured."}, "notes": ["BoltzTraP2 interpolated the bands from 264 irreducible k-points. The sums over the Fermi surface are at 300 K, without spin–orbit coupling. The plasma frequency is Drude's, unscreened. All electrons are taken to have one mean free path λ, which isn't calculated. Correlations that make electrons heavier are left out."], "structure": {"cell": {"a": 3.803, "b": 11.051, "c": 7.113}, "sites": [["Y", "4c", 0, 0.4522, 0.25], ["Ru", "8f", 0, 0.164, 0.0568], ["Si", "4c", 0, 0.7305, 0.25], ["C", "4a", 0, 0, 0]], "relaxed_in": "r²SCAN", "starting_structure": "a calculated one from the Materials Project"}, "values": {"plasma_frequency_eV": 3.39, "rms_fermi_velocity_1e5_m_per_s": 3.86, "resistivity_times_mean_free_path_1e-16_ohm_m2": 17.6, "lowest_plasma_frequency_eV": 2.83, "highest_plasma_frequency_eV": 3.87, "resistivity_times_mean_free_path_along_best_axis_1e-16_ohm_m2": 13.6, "resistivity_times_mean_free_path_along_worst_axis_1e-16_ohm_m2": 23.5}, "ground_state": {"method": "r²SCAN", "program": "dft", "energy_above_hull_meV_per_atom": 0, "magnetic_order": "none"}, "notes_on_the_results": {"notes": ["The plasma frequency is 3.87 eV along c, 3.38 along a and 2.83 along b, with a root mean square of 3.39. On their own k-mesh, these sums have 0.44 states per eV and atom at the Fermi level.", "The resistivity times λ is 13.6 × 10⁻¹⁶ Ω m² along c, 18.3 along a and 23.5 along b, with a harmonic mean of 17.6."]}, "run_times": {"this_property": ["r²SCAN single point with band energies, 3 runs (10 atoms, 300 k-points): from 8 s (bands at 102 k-points) to 11 s (bands at 320 k-points) on 16 vCPUs (AMD EPYC), summing to 30 s.", "BoltzTraP2, band interpolation and Boltzmann transport, 2 runs (10 atoms, 5 bands): 3 s (102 irreducible k-points) and 4 s (264 irreducible k-points) on 4 vCPUs (Intel Xeon).", "Together these used 8.5 vCPU-minutes."]}}